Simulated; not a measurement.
{"material": "amorphous Zr₉₁Ta₉ oxide", "family": "optical oxide films and glasses", "design": {"base": "Zr", "second": "Ta", "second_percent": 9, "third": null, "third_percent": 0, "fourth": null, "fourth_percent": 0}, "nominal_atomic_percent": {"O": 67.16, "Ta": 2.96, "Zr": 29.89}, "method": "One cell of this glass, which learned potentials quenched from the melt and DFT then relaxed. One cell's values scatter about the glass's. Springs kept the hot anions from pairing. So fast a quench leaves more disorder than a real glass has, and the composition may really crystallise or unmix. VASP then calculated the cells in r²SCAN+rVV10 at one k-point, without spin. A cell counts as relaxed if no force is over 0.15 eV/Å. A learned potential proposes how the ions follow a strain or a field, and directions in which it slides are pinned. That can leave one cell's modulus a fifth too high. The moduli are Voigt's averages, an upper bound. Neighbours are counted within 1.32 times the cation's usual distance to its three nearest anions, and their means are over the cations. The mean bond length averages each kind of bond's median. The formation energy is from the elements' crystals and molecules, whose runs had their own cutoff and k-meshes, with no correction. The electrons' responses are plain r²SCAN's. The spectrum is of independent electrons on a finer mesh, with the empty bands raised by HSE06's shift. Tauc's line is fitted where α is 30,000 to 200,000 per cm, and no gap is given where it ends well below the cells' lowest transitions. The index is at 633 nm, from ε∞ in a finite field, with that spectrum's dispersion.", "check_against_measurements": {"summary": "Against measurements on dense films and bulk glasses of oxides and oxynitrides, this method's mean error, and its root-mean-square error in a change, were: density 1% low and 5% (45 cases); Young's modulus 18% low and 21% (29 cases); index 1% high and 3% (34 cases); dielectric constant κ 3% low and 37% (76 cases); Tauc gap 13% low and 23% (31 cases, and 1 with no value). Over amorphous materials of all sorts, they were 1% high and 2% for 50 bond lengths, and 1% high and 13% for 53 coordination numbers. No formation energy or thermal conductivity was compared.", "properties": {"density": {"bar": "met", "least_change_taken_as_resolved": "12%"}, "Young's modulus": {"bar": "missed, with an error in a change of 21% (23% among films), against a bar of 11% and 64% for predicting no change", "least_change_taken_as_resolved": "26%"}, "refractive index": {"bar": "missed, with an error in a change of 4.1% among films, against a bar of 3.5% and 19% for predicting no change", "least_change_taken_as_resolved": "7%"}, "dielectric constant κ": {"bar": "missed, with an error in a change of 37% (45% among films), against a bar of 15% and 90% for predicting no change", "least_change_taken_as_resolved": "57%"}, "Tauc gap": {"bar": "missed, with an error in a change of 23%, against a bar of 9% and 39% for predicting no change", "least_change_taken_as_resolved": "26%"}, "mean bond length": {"bar": "missed, with an error in a change of 2.7% among films, against a bar of 2% and 22% for predicting no change", "least_change_taken_as_resolved": "4%"}, "mean coordination number": {"bar": "missed, with an error in a change of 13% (15% among films), against a bar of 10% and 69% for predicting no change", "least_change_taken_as_resolved": "17%"}}}, "known_limit": "In the comparison with measurements, five of nine films with much La or Zr had a calculated κ of 1.6 to 1.8 times the measured one, though two of LaLuO₃ had a third too little. So a rise in κ that comes from adding either may not be real.", "atoms_in_the_cell": {"O": 65, "Ta": 2, "Zr": 30}, "density_g_per_cm3": 5.793, "youngs_modulus_gpa": 145.568, "mean_coordination": 6.688, "mean_bond_length_angstrom": 2.137, "formation_energy_ev_per_atom": -3.619, "static_dielectric_constant": 26.407, "refractive_index": 2.216, "tauc_gap_ev": 5.044, "bulk_modulus_gpa": 129.424, "shear_modulus_gpa": 55.453, "electronic_dielectric_constant": 4.735, "hse06_gap_between_levels_at_gamma_ev": 4.726, "failures": [], "structure_from_the_learned_potential": {"cubic_cell_side_angstrom": 10.609, "positions_angstrom": {"O": [[7.325, 1.866, 3.461], [8.125, 5.366, 6.442], [2.884, 3.683, 9.402], [0.691, 6.467, 10.124], [3.546, 5.95, 0.26], [8.942, 7.752, 5.915], [10.371, 6.236, 2.144], [6.06, 4.142, 5.106], [4.664, 7.287, 2.83], [2.253, 5.297, 2.901], [8.963, 0.175, 2.339], [7.826, 3.151, 8.729], [1.414, 7.809, 6.315], [4.658, 7.382, 8.695], [3.503, 9.446, 7.929], [5.567, 6.609, 6.371], [8.866, 2.855, 6.282], [8.708, 0.045, 5.3], [1.909, 10.365, 6.07], [4.624, 4.007, 3.118], [3.824, 9.154, 0.259], [8.318, 7.416, 1.951], [8.32, 0.578, 8.152], [5.059, 3.721, 10.486], [9.949, 8.856, 0.546], [6.424, 5.423, 1.37], [0.164, 0.97, 6.964], [1.542, 8.664, 9.309], [3.985, 8.779, 5.387], [6.868, 8.974, 7.773], [8.791, 5.263, 0.042], [3.56, 1.774, 5.039], [5.685, 10.547, 5.065], [4.939, 3.63, 7.831], [5.06, 0.767, 10.534], [6.902, 6.818, 3.923], [10.482, 0.616, 9.626], [10.502, 3.137, 9.666], [5.122, 0.927, 2.566], [9.068, 4.712, 3.907], [0.339, 0.406, 4.128], [1.291, 4.159, 0.857], [0.852, 3.405, 7.151], [10.408, 5.534, 7.761], [10.311, 9.321, 7.728], [3.334, 6.256, 5.146], [2.556, 6.017, 8.136], [6.395, 1.984, 6.154], [8.985, 7.571, 9.124], [1.313, 0.238, 1.395], [5.342, 0.506, 7.952], [3.166, 9.907, 2.978], [0.418, 3.093, 4.562], [10.588, 8.353, 3.943], [1.677, 8.004, 2.004], [6.21, 7.824, 0.006], [0.428, 5.848, 4.681], [10.273, 2.539, 2.148], [2.865, 1.505, 7.531], [2.506, 1.022, 9.925], [2.82, 2.335, 1.542], [6.58, 5.45, 8.7], [6.43, 9.263, 2.308], [7.291, 10.122, 10.399], [7.539, 2.355, 0.768]], "Ta": [[6.374, 7.258, 1.742], [9.582, 6.843, 0.491]], "Zr": [[1.589, 1.904, 5.794], [10.481, 9.587, 5.665], [7.326, 6.977, 7.422], [10.042, 4.506, 5.98], [5.471, 2.328, 4.249], [3.468, 4.235, 1.473], [3.57, 7.499, 6.921], [4.884, 9.344, 3.589], [8.981, 9.695, 9.458], [0.085, 9.673, 2.323], [9.287, 1.655, 3.853], [1.569, 10.535, 8.371], [0.396, 7.421, 8.054], [3.465, 0.395, 1.295], [2.475, 7.673, 0.252], [0.344, 4.408, 2.81], [5.191, 5.774, 4.407], [8.93, 6.754, 3.991], [6.874, 3.795, 7.025], [7.153, 0.155, 6.59], [1.858, 7.019, 3.966], [9.582, 2.144, 8.169], [3.983, 0.081, 6.324], [6.974, 0.641, 1.57], [4.23, 2.065, 9.071], [7.15, 4.044, 10.533], [0.888, 2.077, 0.54], [5.38, 9.384, 9.426], [1.173, 4.602, 9.122], [4.46, 5.302, 9.048]]}}, "structure_relaxed_by_dft": {"cubic_cell_side_angstrom": 10.586, "positions_angstrom": {"O": [[7.309, 1.874, 3.432], [8.12, 5.365, 6.399], [2.883, 3.681, 9.361], [0.685, 6.452, 10.105], [3.558, 5.928, 0.253], [8.948, 7.748, 5.959], [10.373, 6.244, 2.15], [6.083, 4.129, 5.071], [4.644, 7.262, 2.822], [2.237, 5.279, 2.894], [8.936, 0.173, 2.336], [7.818, 3.145, 8.679], [1.412, 7.816, 6.279], [4.597, 7.387, 8.717], [3.483, 9.442, 7.925], [5.529, 6.516, 6.436], [8.842, 2.834, 6.212], [8.692, 0.035, 5.276], [1.926, 10.342, 6.051], [4.591, 3.99, 3.133], [3.824, 9.13, 0.286], [8.296, 7.366, 1.963], [8.303, 0.57, 8.121], [5.052, 3.702, 10.452], [9.911, 8.836, 0.548], [6.411, 5.383, 1.403], [0.164, 0.963, 6.92], [1.538, 8.64, 9.297], [4.04, 8.77, 5.403], [6.829, 8.942, 7.728], [8.785, 5.238, 0.059], [3.557, 1.769, 5.02], [5.681, 10.561, 5.029], [4.93, 3.63, 7.799], [5.049, 0.765, 10.524], [6.871, 6.841, 3.957], [10.455, 0.625, 9.607], [10.459, 3.135, 9.638], [5.098, 0.904, 2.564], [9.033, 4.695, 3.858], [0.353, 0.416, 4.115], [1.288, 4.154, 0.832], [0.836, 3.396, 7.139], [10.361, 5.527, 7.747], [10.304, 9.314, 7.731], [3.313, 6.258, 5.134], [2.509, 6.031, 8.116], [6.369, 1.979, 6.156], [8.943, 7.545, 9.098], [1.304, 0.231, 1.381], [5.337, 0.501, 7.94], [3.135, 9.867, 3.003], [0.421, 3.099, 4.54], [10.543, 8.337, 3.943], [1.674, 7.99, 1.993], [6.215, 7.786, 10.579], [0.397, 5.848, 4.685], [10.241, 2.526, 2.139], [2.862, 1.517, 7.51], [2.506, 1.019, 9.901], [2.803, 2.327, 1.543], [6.585, 5.447, 8.715], [6.418, 9.225, 2.29], [7.271, 10.087, 10.365], [7.547, 2.328, 0.73]], "Ta": [[6.35, 7.231, 1.737], [9.568, 6.834, 0.494]], "Zr": [[1.6, 1.904, 5.768], [10.481, 9.576, 5.671], [7.383, 6.966, 7.445], [10.021, 4.494, 5.96], [5.464, 2.315, 4.23], [3.463, 4.222, 1.474], [3.566, 7.486, 6.909], [4.876, 9.323, 3.584], [8.972, 9.683, 9.437], [0.082, 9.661, 2.333], [9.26, 1.665, 3.871], [1.583, 10.511, 8.354], [0.413, 7.397, 8.014], [3.44, 0.389, 1.307], [2.486, 7.644, 0.241], [0.328, 4.395, 2.79], [5.182, 5.765, 4.425], [8.911, 6.735, 3.994], [6.847, 3.8, 6.982], [7.132, 0.14, 6.563], [1.838, 7.006, 3.94], [9.558, 2.142, 8.133], [3.985, 0.102, 6.314], [6.959, 0.632, 1.56], [4.23, 2.067, 9.061], [7.147, 4.035, 10.501], [0.867, 2.071, 0.534], [5.358, 9.365, 9.413], [1.161, 4.592, 9.102], [4.456, 5.295, 9.007]]}}, "run_times": ["melt and quench on the learned potential PET-MAD-S 1.6 (with VASP's single points, to correct its pressure), 6 runs (97 to 101 atoms): 7,078 to 13,055 s each on 4 vCPUs (AMD EPYC).", "r²SCAN+rVV10 relaxation in VASP, 6 runs (97 to 101 atoms): 347 to 801 s each on 16 vCPUs (AMD EPYC).", "r²SCAN response to a field in VASP, 4 runs (97 to 101 atoms): 1,523 to 2,778 s each on 16 vCPUs (AMD EPYC, Intel Xeon).", "r²SCAN+rVV10 force constants in VASP, 4 runs (97 to 101 atoms): 489 to 729 s each on 16 vCPUs (AMD EPYC, Intel Xeon).", "r²SCAN+rVV10 elastic constants in VASP, 6 runs (97 to 101 atoms): 647 to 1,115 s each on 16 vCPUs (AMD EPYC, Intel Xeon).", "HSE06 levels in VASP, 4 runs (97 to 101 atoms): 182 to 257 s each on 16 vCPUs (AMD EPYC, Intel Xeon).", "r²SCAN optical spectrum in VASP, 4 runs (97 to 101 atoms): 558 to 719 s each on 16 vCPUs (AMD EPYC, Intel Xeon)."]}